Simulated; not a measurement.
{"material": "amorphous SiO₂/largely crystalline HfO₂ with an oxide layer of 50% Pa and 50% Ti, at 3.6×10¹⁴ cations/cm²", "family": "thinner and thicker dipole layers between amorphous silica and largely crystalline hafnia", "design": {"dopant": "Pa", "codopant": "Ti", "share": 50, "cations": 4}, "added_cations_1e14_per_cm2": {"Pa": 1.81, "Ti": 1.81}, "method": "Learned potentials made this structure. NEP89 quenched the two films, and PET-MAD relaxed them, and then, with every mass set to 25 u, melted the middle of the stack at 5000 K, held it at 3200 K for 4.5 ps, cooled it to 1400 K in 9 ps and then to 100 K, and relaxed it. r²SCAN at 500 eV (PAW, Γ point, dipole correction) then relaxed it for up to 12 steps, towards 0.12 eV/Å. Atoms tagged 0 stayed where the potentials put them, and those tagged 2 moved as one body. The undoped stacks' and crystalline oxides' values were calculated beforehand in the DFT code, with the same PAW files. A threshold shift is the vacuum step of a blank, which is the same stack with a layer of HfO₂, less this stack's. The blank's layer has as many cations as this one. What HSE06 adds to the blank is taken from a blank with eight. No cell was tested for whether bonds still join the silica to the hafnia.", "check_against_measurements": "At this dose the method failed its check. With La, Al and Y, mean shifts from the blank were 0.165 V off, where predicting no shift gives 0.166, though the three came out in the measured order. From the stack with no layer, which wasn't the check's zero, they were 0.05 V off. The measured values were interpolated or scaled from other doses, and the other elements and quantities are unchecked at this one. No measured shift was compared for Pa. Measured with Ti alone, in other stacks: about +0.25 V for 1 nm of its oxide (Maeng et al., Applied Physics Letters 96, 082905, 2010).", "limits": "There is no silicon channel, gate metal or fixed charge, and the layer was put at the interface by hand. The potentials have no explicit long-range electrostatics. PET-MAD's energies favour large dipoles more than r²SCAN's do, so it probably exaggerates differences between layers. The slab's free faces can set its gap. The melt's height is fixed by an assumed volume for each oxide, which the added thickness mostly repeats.", "note": "This is one small glass. Its step scatters from glass to glass by 0.6 to 1.2 V, depending on the layer, so only the mean of many is a prediction. A state's shares are as the DFT code divides it among the atoms, and another division would give other shares.", "zero_of_the_shifts": "The blank only adds HfO₂ to HfO₂, which should shift nothing, yet its vacuum step lies 0.21 ± 0.05 V from that of the stack with no layer, for an unknown cause. So the zero of these shifts is unsure by about that much, and those from the blank were mostly more negative than the measured ones. This layer's mean shift is negative from the blank and positive from the stack with no layer, so the calculation doesn't show which way it moves a threshold.", "threshold_shift_of_all_cells_V": {"mean": -0.113, "standard_error": 0.058, "cells": 128, "mean_from_the_stack_with_no_layer": 0.1}, "r2SCAN": {"vacuum_step_hafnia_less_silica_eV": -1.088, "slab_gap_eV": 2.867, "highest_filled_state_shares": {"O": 0.95, "Si": 0.0, "Hf": 0.05, "Ti": 0.0, "Pa": 0.0}, "lowest_empty_state_shares": {"O": 0.11, "Si": 0.0, "Hf": 0.01, "Ti": 0.04, "Pa": 0.84}, "threshold_shift_V": -1.229, "largest_force_left_eV_per_angstrom": 0.089, "dopants": {"Pa": {"effective_coordination_number": 5.91, "oxygen_bond_angstrom": 2.229, "share_of_its_oxygens_on_Si": 0.23, "share_of_its_oxygens_on_Hf": 0.77}, "Ti": {"effective_coordination_number": 3.44, "oxygen_bond_angstrom": 1.838, "share_of_its_oxygens_on_Si": 0.43, "share_of_its_oxygens_on_Hf": 0.57}}, "Si_O_Si_bridges": 43, "oxygens_on_one_Si": 11, "O_O_bonds": 0}, "structure_from_the_learned_potentials": {"cell_angstrom": [10.5, 10.5, 28.0], "elements": "O O Si O Si O O O O O Si Si O O O O O O O Si O O Si O O O O O Si O O O O Si O Si O Si O O Si O O O Si O O O Si O Si Si Si Si Si O O O O O O O O O Si Si Si Si O Si O Si Hf O O O Hf Hf O O O O O O Hf Hf O O O O O O O O O O O O O O O Hf Hf O O Hf Hf O O Hf Hf O O O Hf O O Hf Hf Hf O Hf O O O O O Hf O O Hf Hf O Hf O O O O Hf Hf O O Hf Hf O O O O Ti O O Ti O Pa O Pa O", "tags": "0001001101111000001110110011010100000101011001001011111111001111100000001122122121212221211112212222221121111222212211221121211222112111121211121111111111111", "positions_angstrom": [[3.497, 2.172, 6.263], [4.709, 10.22, 8.59], [0.591, 2.062, 8.625], [7.397, 2.54, 9.28], [2.102, 1.363, 6.273], [1.678, 7.81, 5.165], [0.805, 2.254, 10.181], [4.046, 4.324, 12.71], [9.574, 1.588, 8.281], [8.621, 0.581, 10.542], [7.06, 4.046, 9.754], [9.672, 5.064, 11.534], [8.316, 4.55, 10.634], [1.025, 2.388, 5.607], [9.637, 4.157, 6.356], [4.038, 8.484, 5.817], [7.383, 0.137, 8.232], [5.687, 0.768, 6.423], [4.718, 8.523, 10.646], [4.302, 4.52, 11.132], [10.291, 5.954, 10.199], [10.448, 8.305, 8.898], [4.579, 1.015, 9.562], [9.278, 6.423, 12.436], [1.365, 6.654, 7.545], [8.922, 6.267, 7.976], [8.273, 7.623, 10.31], [2.346, 7.817, 9.816], [2.509, 8.99, 5.923], [0.615, 10.114, 10.995], [2.26, 10.498, 5.398], [5.57, 0.582, 10.854], [4.19, 7.248, 8.193], [8.236, 1.189, 9.1], [9.948, 6.637, 5.63], [6.011, 10.142, 7.564], [7.526, 5.428, 5.936], [3.905, 7.394, 9.796], [5.747, 3.474, 6.337], [0.96, 9.025, 13.387], [4.978, 2.168, 6.877], [4.305, 1.82, 15.31], [3.121, 3.602, 10.436], [4.911, 2.234, 8.52], [9.001, 5.64, 6.484], [1.87, 0.555, 14.574], [5.216, 6.1, 6.297], [1.629, 1.094, 7.821], [1.707, 3.218, 11.107], [0.963, 3.523, 7.984], [4.424, 9.96, 11.312], [9.473, 7.021, 9.32], [6.712, 8.077, 14.388], [3.26, 4.719, 14.086], [8.334, 7.649, 11.956], [4.147, 6.022, 10.584], [6.949, 7.581, 12.814], [3.658, 9.812, 12.718], [6.573, 4.87, 8.39], [2.074, 9.091, 7.475], [10.095, 0.926, 12.876], [5.753, 3.98, 10.726], [0.808, 4.405, 11.718], [1.858, 2.246, 12.417], [9.664, 10.46, 11.571], [6.244, 4.941, 6.783], [4.938, 7.596, 6.825], [1.471, 7.997, 8.471], [6.199, 8.6, 7.097], [1.042, 6.544, 5.946], [1.518, 5.007, 5.662], [0.704, 3.779, 6.382], [7.956, 0.918, 17.099], [3.64, 8.617, 15.561], [6.302, 6.559, 21.02], [9.802, 4.036, 20.83], [4.78, 6.481, 17.043], [8.051, 5.444, 21.312], [8.047, 9.323, 22.766], [9.344, 7.502, 17.894], [6.301, 4.035, 20.828], [8.262, 5.09, 19.169], [2.801, 6.559, 21.022], [2.96, 0.243, 17.053], [4.55, 5.445, 21.312], [1.05, 0.196, 21.298], [8.054, 6.884, 22.832], [0.7, 7.683, 15.688], [9.8, 1.316, 21.012], [6.144, 10.228, 17.006], [8.943, 9.174, 12.341], [10.496, 2.33, 15.197], [4.426, 5.492, 19.068], [4.548, 9.324, 22.77], [4.551, 6.883, 22.835], [9.756, 5.059, 17.036], [6.298, 9.287, 20.816], [4.549, 4.07, 22.781], [9.801, 6.562, 21.01], [4.549, 1.628, 22.827], [9.801, 9.29, 20.814], [6.302, 8.034, 22.403], [2.209, 7.934, 14.47], [6.558, 7.335, 18.066], [2.801, 9.285, 20.816], [7.904, 5.972, 17.51], [9.904, 3.797, 18.681], [0.984, 5.307, 19.163], [8.266, 8.223, 14.954], [1.05, 5.444, 21.311], [9.801, 8.032, 22.397], [1.052, 4.07, 22.783], [1.05, 1.628, 22.829], [8.263, 0.537, 15.115], [2.801, 8.033, 22.403], [2.8, 1.311, 21.011], [9.86, 10.262, 16.923], [2.79, 9.554, 18.675], [9.801, 2.778, 22.41], [6.3, 2.777, 22.408], [3.874, 3.088, 17.548], [1.823, 0.209, 12.472], [8.049, 4.07, 22.784], [6.192, 4.932, 17.018], [2.799, 4.035, 20.827], [1.998, 3.736, 14.502], [5.942, 7.095, 15.413], [4.549, 0.195, 21.296], [1.046, 6.883, 22.832], [6.3, 1.311, 21.014], [4.699, 10.328, 15.591], [2.842, 4.419, 18.671], [8.05, 1.628, 22.831], [0.699, 6.556, 17.37], [1.255, 3.053, 17.89], [4.349, 4.72, 15.291], [1.028, 0.051, 19.209], [1.049, 9.323, 22.769], [9.982, 9.272, 18.683], [8.05, 0.198, 21.297], [1.269, 8.149, 18.46], [5.969, 9.517, 14.31], [6.035, 9.157, 18.727], [2.8, 2.777, 22.406], [4.553, 10.46, 19.263], [2.66, 6.188, 13.81], [8.932, 2.222, 18.201], [2.663, 5.86, 17.141], [5.224, 3.302, 16.325], [9.383, 3.923, 12.919], [7.991, 10.125, 18.921], [0.22, 2.937, 13.535], [6.696, 2.355, 16.542], [9.724, 9.743, 14.75], [3.268, 0.491, 10.493], [2.026, 1.987, 16.121], [4.238, 8.182, 18.141]]}, "structure_after_r2SCAN": {"cell_angstrom": [10.5, 10.5, 28.0], "elements": "O O Si O Si O O O O O Si Si O O O O O O O Si O O Si O O O O O Si O O O O Si O Si O Si O O Si O O O Si O O O Si O Si Si Si Si Si O O O O O O O O O Si Si Si Si O Si O Si Hf O O O Hf Hf O O O O O O Hf Hf O O O O O O O O O O O O O O O Hf Hf O O Hf Hf O O Hf Hf O O O Hf O O Hf Hf Hf O Hf O O O O O Hf O O Hf Hf O Hf O O O O Hf Hf O O Hf Hf O O O O Ti O O Ti O Pa O Pa O", "tags": "0001001101111000001110110011010100000101011001001011111111001111100000001122122121212221211112212222221121111222212211221121211222112111121211121111111111111", "positions_angstrom": [[3.497, 2.172, 6.263], [4.709, 10.22, 8.59], [0.591, 2.062, 8.625], [7.408, 2.547, 9.248], [2.102, 1.363, 6.273], [1.678, 7.81, 5.165], [0.817, 2.332, 10.175], [4.063, 4.399, 12.619], [9.574, 1.588, 8.281], [8.564, 0.611, 10.556], [7.07, 4.044, 9.735], [9.656, 5.114, 11.503], [8.307, 4.588, 10.604], [1.025, 2.388, 5.607], [9.637, 4.157, 6.356], [4.038, 8.484, 5.817], [7.383, 0.137, 8.232], [5.687, 0.768, 6.423], [4.723, 8.544, 10.651], [4.332, 4.549, 11.054], [10.292, 5.966, 10.168], [10.448, 8.305, 8.898], [4.602, 1.012, 9.56], [9.289, 6.472, 12.4], [1.365, 6.654, 7.545], [8.922, 6.267, 7.976], [8.279, 7.659, 10.27], [2.351, 7.818, 9.817], [2.509, 8.99, 5.923], [0.614, 10.256, 10.806], [2.26, 10.498, 5.398], [5.593, 0.588, 10.854], [4.19, 7.248, 8.193], [8.236, 1.189, 9.1], [9.948, 6.637, 5.63], [6.011, 10.142, 7.564], [7.526, 5.428, 5.936], [3.916, 7.422, 9.784], [5.747, 3.474, 6.337], [1.083, 9.124, 13.13], [4.978, 2.168, 6.877], [4.321, 2.024, 15.058], [3.119, 3.686, 10.345], [4.911, 2.234, 8.52], [9.001, 5.64, 6.484], [1.785, 0.626, 14.471], [5.216, 6.1, 6.297], [1.629, 1.094, 7.821], [1.727, 3.324, 11.065], [0.963, 3.523, 7.984], [4.466, 9.969, 11.337], [9.47, 7.035, 9.3], [6.882, 8.311, 14.292], [3.395, 4.942, 13.992], [8.393, 7.724, 11.907], [4.231, 6.056, 10.537], [7.003, 7.723, 12.742], [3.656, 9.804, 12.72], [6.573, 4.87, 8.39], [2.074, 9.091, 7.475], [10.199, 0.997, 12.76], [5.76, 3.937, 10.691], [0.81, 4.477, 11.715], [1.936, 2.387, 12.39], [9.695, 10.515, 11.5], [6.244, 4.941, 6.783], [4.938, 7.596, 6.825], [1.471, 7.997, 8.471], [6.199, 8.6, 7.097], [1.042, 6.544, 5.946], [1.518, 5.007, 5.662], [0.704, 3.779, 6.382], [8.214, 1.211, 16.852], [3.881, 8.92, 15.443], [6.56, 6.901, 20.81], [10.06, 4.378, 20.62], [4.985, 6.786, 16.965], [8.31, 5.785, 21.102], [8.305, 9.665, 22.555], [9.612, 7.846, 17.645], [6.56, 4.376, 20.618], [8.53, 5.469, 18.935], [3.059, 6.9, 20.811], [3.204, 0.532, 16.858], [4.809, 5.786, 21.102], [1.308, 0.538, 21.087], [8.313, 7.226, 22.622], [1.027, 8.087, 15.491], [10.059, 1.657, 20.802], [6.416, 10.503, 16.831], [9.07, 9.209, 12.28], [10.624, 2.596, 15.127], [4.659, 5.774, 18.859], [4.807, 9.666, 22.559], [4.809, 7.225, 22.625], [10.031, 5.401, 16.811], [6.556, 9.629, 20.606], [4.808, 4.412, 22.571], [10.06, 6.903, 20.8], [4.807, 1.97, 22.616], [10.06, 9.632, 20.604], [6.56, 8.375, 22.192], [2.559, 8.282, 14.198], [6.818, 7.623, 17.931], [3.059, 9.626, 20.605], [8.167, 6.328, 17.262], [10.144, 4.135, 18.454], [1.231, 5.64, 18.945], [8.438, 8.398, 14.856], [1.308, 5.786, 21.1], [10.06, 8.373, 22.187], [1.31, 4.412, 22.572], [1.309, 1.969, 22.618], [8.535, 0.641, 14.93], [3.059, 8.375, 22.192], [3.058, 1.652, 20.8], [10.136, 10.582, 16.765], [3.045, 9.856, 18.496], [10.059, 3.119, 22.2], [6.559, 3.118, 22.198], [4.103, 3.369, 17.329], [1.828, 0.341, 12.291], [8.308, 4.412, 22.574], [6.451, 5.171, 16.844], [3.057, 4.376, 20.616], [2.141, 3.986, 14.456], [6.111, 7.352, 15.329], [4.807, 0.536, 21.086], [1.304, 7.224, 22.622], [6.559, 1.653, 20.804], [4.953, 10.627, 15.463], [3.056, 4.681, 18.47], [8.309, 1.97, 22.62], [0.969, 6.893, 17.153], [1.487, 3.336, 17.718], [4.571, 4.948, 15.103], [1.292, 0.37, 19.002], [1.308, 9.664, 22.558], [10.241, 9.588, 18.502], [8.309, 0.539, 21.086], [1.525, 8.453, 18.285], [6.152, 9.761, 14.137], [6.307, 9.465, 18.553], [3.059, 3.118, 22.196], [4.81, 10.781, 19.05], [2.883, 6.447, 13.712], [9.078, 2.63, 17.913], [2.913, 6.151, 16.949], [5.503, 3.667, 16.168], [9.358, 3.987, 12.857], [8.258, 10.466, 18.725], [0.254, 3.068, 13.446], [6.853, 2.521, 16.147], [10.026, 9.849, 14.678], [3.292, 0.514, 10.518], [2.261, 2.216, 15.924], [4.497, 8.489, 17.998]]}, "run_times": ["melt and quench of 2 cells with the learned potential PET-MAD, 64 runs (157 atoms): 2,881 to 5,072 s each on 4 vCPUs (AMD EPYC, Intel Xeon).", "r²SCAN relaxation, 128 runs (157 atoms): 194 to 1,286 s each on 16 vCPUs (AMD EPYC, Intel Xeon).", "HSE06 single point, 4 runs (157 atoms): 409 to 692 s each on 16 vCPUs (AMD EPYC)."]}